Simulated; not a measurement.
{"formula": "Rb4Bi2O5", "space_group": "Cm", "property": "relaxed structure and formation energy", "method": {"name": "r²SCAN", "program": "dft", "known_error": "On oxides and halides in our tests, it missed measured formation enthalpies by 0.07 eV per atom and volumes by 1% on average. Its competing phases and elements may have used any of our builds. Put on one zero, their energies agreed within 0.13 meV per atom in nine of ten, but about one magnetic run in fifty ended in another state."}, "notes": ["A learned potential took the relaxation's first steps, and DFT finished it. No distortion of lower symmetry was looked for, except any that an order of spins or orbitals brings, so the crystal may be unstable against one.", "The values with spin–orbit coupling rest on a further run, with no atom moved. All the others leave it out. In our tests on four compounds of Pb, formation energies lay 0.12 eV per atom below measured enthalpies on average without the coupling, and 0.03 below with it.", "The hull is built from a list of measured and predicted phases of these elements, in the same method. Most of those were relaxed by a learned potential and then loosely by DFT, which in a few left the potential's cell as it was.", "Without spin–orbit coupling, which lowers free atoms of Tl, Pb, Bi and Po, the cohesive energy is too high.", "A label such as Rb1 counts that element's sites, in the structure's order.", "The formation energy is relative to bcc Rb, rhombohedral Bi and O₂ molecules."], "structure": {"cell": {"a": 10.012, "b": 6.773, "c": 8.088, "beta": 99.18}, "sites": [["Rb", "2a", 0, 0, 0], ["Rb", "2a", 0.0156, 0, 0.5131], ["Rb", "2a", 0.3343, 0, 0.363], ["Rb", "2a", 0.6603, 0, 0.633], ["Bi", "2a", 0.3627, 0, 0.8413], ["Bi", "2a", 0.6688, 0, 0.1898], ["O", "2a", 0.5725, 0, 0.9387], ["O", "4b", 0.0695, 0.2718, 0.2776], ["O", "4b", 0.3755, 0.2253, 0.6806]], "relaxed_in": "r²SCAN", "before_relaxation": {"source": "a calculated one from the Open Quantum Materials Database", "space_group": "Cm", "cell": {"a": 9.966, "b": 6.768, "c": 8.034, "beta": 97.98}, "sites": [["Rb", "2a", 0, 0, 0], ["Rb", "2a", 0.0102, 0, 0.5151], ["Rb", "2a", 0.3316, 0, 0.3625], ["Rb", "2a", 0.6552, 0, 0.6285], ["Bi", "2a", 0.353, 0, 0.8423], ["Bi", "2a", 0.6687, 0, 0.183], ["O", "2a", 0.5658, 0, 0.9344], ["O", "4b", 0.0735, 0.2676, 0.2797], ["O", "4b", 0.3654, 0.2283, 0.6802]]}}, "values": {"formation_energy_eV_per_atom": -1.44, "energy_above_hull_meV_per_atom": 30, "cohesive_energy_eV_per_atom": 3.42, "band_gap_eV": 3.32, "gap_is_direct": false, "least_direct_gap_eV": 3.39, "density_g_per_cm3": 5.15, "volume_Å3_per_atom": 24.61, "magnetic_order": "none", "formation_energy_with_spin_orbit_eV_per_atom": -1.384, "band_gap_with_spin_orbit_eV": 3.25, "least_direct_gap_with_spin_orbit_eV": 3.33, "dimensions_of_bonding": 3, "is_polar": true, "nearest_neighbours_Å": {"Bi–O": 2.02, "Rb–O": 2.75}, "neighbours": {"Rb1": "6 O (2 at 2.90, 2 at 3.27 and 2 at 3.51 Å, the nearest two 79° apart)", "Rb2": "4 O (2 at 2.76 and 2 at 2.81 Å) [RbO₄, all to one side, with angles of 83, 84, 93 and 160°]", "Rb3": "6 O (2 at 2.96, 2 at 2.99 and 2 at 3.21 Å)", "Rb4": "7 O (3 at 2.75 to 2.83 and 4 at 3.26 to 3.31 Å)", "Bi1 and Bi2": "3 O at 2.02 to 2.12 Å [BiO₃ trigonal pyramid]", "O1": "2 Bi at 2.10 and 2.12 Å (129° apart) and 3 Rb (1 at 2.75 and 2 at 3.51 Å)", "O2 and O3": "1 Bi at 2.02 to 2.03 Å and 5 Rb at 2.76 to 3.31 Å"}, "shortest_distances_of_other_pairs_Å": {"Rb–Rb": 3.59, "Rb–Bi": 3.6, "Bi–Bi": 3.82}, "lowest_mixture_of_other_formulas": [{"formula": "Rb3BiO3", "space_group": "P2_13", "share_of_atoms": 0.636, "formation_energy_eV_per_atom": -1.473, "structure_is_from": "the Materials Project"}, {"formula": "RbBiO2", "space_group": "C2/c", "share_of_atoms": 0.364, "formation_energy_eV_per_atom": -1.465, "structure_is_from": "the Materials Project"}], "energy_above_that_mixture_meV_per_atom": 30}, "notes_on_the_results": {"notes": ["Through its 3 O, each Bi shares a corner with 1 Bi (Bi–O–Bi 129°). That count leaves out Rb.", "Another structure of this formula, one built by analogy in space group P-1, lies 21 meV per atom below the crystal. That structure has a formation energy of −1.461 eV per atom and 23.2 Å³ per atom, and is listed with 22 atoms in its primitive cell. On its own mesh of k-points, that structure's gap is 3.0 eV in r²SCAN.", "No moments survive from a start with parallel spins.", "The band gap is indirect, from the zone-boundary point k = (1, 0, 0) to the zone-boundary point k = (0.5, 0.5, −0.5). The least direct gap lies at the zone-boundary point k = (0.5, 0.5, −0.5). Here k is in the reciprocal axes of the conventional cell.", "Without spin–orbit coupling, a wide gap in r²SCAN of an oxide of Bi is typically within about 10% of the measured edge of absorption."]}, "run_times": {"relaxation_and_ground_state": ["The learned potential PET-MAD, first guess at the structure, which DFT may not use (11 atoms): 9 s on 4 vCPUs (AMD EPYC).", "r²SCAN single point, 3 runs (11 atoms): from 12 s (24 k-points) to 33 s (144 k-points) on 4 vCPUs (Intel Xeon), summing to 67 s.", "r²SCAN relaxation (11 atoms, 36 k-points, 6 steps): 22 s on 4 vCPUs (Intel Xeon).", "r²SCAN single point with band energies (11 atoms, 36 k-points, bands at 78 k-points): 7 s on 16 vCPUs (AMD EPYC).", "r²SCAN single point with band energies (11 atoms, 36 k-points, bands at 12 k-points): 20 s on 4 vCPUs (Intel Xeon).", "r²SCAN+SOC single point with band energies (11 atoms, 24 k-points, bands at 12 k-points): 13 s on 16 vCPUs (Intel Xeon).", "Together these used 13 vCPU-minutes."]}}